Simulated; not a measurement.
{"formula": "MgAu5Zn", "space_group": "P4/mmm", "property": "plasma frequency and Fermi velocity", "method": {"name": "r²SCAN", "program": "The DFT code and BoltzTraP2 26.3.1", "known_error": "In our tests on 28 metals, its plasma frequencies missed the measured ones by 13% in the median and were mostly too high, most of all in the magnets Fe and FeSn, at 1.7 and 2.6 times the measured."}, "notes": ["BoltzTraP2 interpolated the bands from 1008 irreducible k-points. The sums over the Fermi surface are at 300 K, without spin–orbit coupling. The plasma frequency is Drude's, unscreened. All electrons are taken to have one mean free path λ, which isn't calculated. Correlations that make electrons heavier are left out."], "values": {"plasma_frequency_eV": 7.54, "rms_fermi_velocity_1e5_m_per_s": 11.7, "resistivity_times_mean_free_path_1e-16_ohm_m2": 10.5, "lowest_plasma_frequency_eV": 6.93, "highest_plasma_frequency_eV": 7.83, "resistivity_times_mean_free_path_along_best_axis_1e-16_ohm_m2": 10.0, "resistivity_times_mean_free_path_along_worst_axis_1e-16_ohm_m2": 11.7}, "structure": {"cell": {"a": 4.163, "c": 7.143}, "sites": [["Mg", "1a", 0, 0, 0], ["Au", "1c", 0.5, 0.5, 0], ["Au", "4i", 0, 0.5, 0.2804], ["Zn", "1d", 0.5, 0.5, 0.5]], "relaxed_in": "r²SCAN", "starting_structure": "a calculated one from the Alexandria database"}, "ground_state": {"method": "r²SCAN", "program": "dft", "energy_above_hull_meV_per_atom": 27, "magnetic_order": "none"}, "notes_on_the_results": {"notes": ["The plasma frequency is 7.83 eV in the ab plane and 6.93 along c, with a root mean square of 7.54. On their own k-mesh, these sums have 0.28 states per eV and atom at the Fermi level.", "The resistivity times λ is 10.0 × 10⁻¹⁶ Ω m² in the ab plane and 11.7 along c, with a harmonic mean of 10.5."]}, "run_times": {"this_property": ["r²SCAN single point with band energies, 2 runs (7 atoms, 384 k-points): 15 s (bands at 168 k-points) and 16 s (bands at 72 k-points) on 4 vCPUs (AMD EPYC).", "r²SCAN single point with band energies, 5 runs (7 atoms, 384 k-points): from 9 s (bands at 390 k-points) to 14 s (bands at 320 k-points) on 16 vCPUs (AMD EPYC), summing to 57 s.", "BoltzTraP2, band interpolation and Boltzmann transport, 4 runs (7 atoms, 6 bands): from 9 s (72 irreducible k-points) to 23 s (1,008 irreducible k-points) on 4 vCPUs (AMD EPYC), summing to 58 s.", "Together these used 21 vCPU-minutes."]}}